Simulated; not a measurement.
{"formula": "PdCu2Au9", "space_group": "P4/mmm", "property": "Mössbauer parameters", "of": {"nucleus": "197Au"}, "method": {"name": "r²SCAN", "program": "dft", "known_error": "Those of linear gold(I) were 11 to 38% too small, and those of square-planar gold(III) up to 1.9 mm/s off, most of all where the measured one is near zero."}, "notes": ["Spin–orbit coupling is left out, which can move the gradients at and beside Au. In our tests it moved some heavy elements' by next to nothing, and Bi's in Bi₂Se₃ by over half."], "caution": "Some of these results are doubtful; see the notes after them.", "values": {"sites": {"Au1": {"isomer_shift_mm_per_s": null, "quadrupole_splitting_mm_per_s": 0.42, "Vzz_1e21_V_per_m2": 3.95, "asymmetry": 0, "Vzz_axis": "along c"}, "Au2": {"isomer_shift_mm_per_s": null, "quadrupole_splitting_mm_per_s": -0.62, "Vzz_1e21_V_per_m2": -5.88, "asymmetry": 0.09, "Vzz_axis": "at right angles to c"}, "Au3": {"isomer_shift_mm_per_s": null, "quadrupole_splitting_mm_per_s": -0.57, "Vzz_1e21_V_per_m2": -5.4, "asymmetry": 0, "Vzz_axis": "along c"}, "Au4": {"isomer_shift_mm_per_s": null, "quadrupole_splitting_mm_per_s": -0.12, "Vzz_1e21_V_per_m2": -1.14, "asymmetry": 0.26, "Vzz_axis": "at right angles to c"}}}, "structure": {"cell": {"a": 4.041, "c": 12.03}, "sites": [["Pd", "1a", 0, 0, 0], ["Cu", "2g", 0, 0, 0.3332], ["Au", "1c", 0.5, 0.5, 0], ["Au", "2e", 0, 0.5, 0.5], ["Au", "2h", 0.5, 0.5, 0.3354], ["Au", "4i", 0, 0.5, 0.171]], "relaxed_in": "r²SCAN", "starting_structure": "a calculated one from the Alexandria database"}, "ground_state": {"method": "r²SCAN", "program": "dft", "energy_above_hull_meV_per_atom": 12, "magnetic_order": "none"}, "notes_on_the_results": {"notes": ["The parameters are for atoms at rest. Velocities are for the γ ray of 77.3 keV. The splitting has the sign of eQVzz, for the ground level's tabulated quadrupole moment Q of +547 mb (Stone, IAEA, INDC(NDS)-0833, 2021). A site's number counts its element's sites in the structure's order.", "At Au1 the isomer shift comes out as −0.31 mm/s.", "At Au2 the isomer shift comes out as +0.12 mm/s.", "At Au3 the isomer shift comes out as +0.16 mm/s.", "At Au4 the isomer shift comes out as −0.05 mm/s.", "At Au4, a coarser mesh of k-points changes the quadrupole splitting by 0.02 mm/s.", "By Löwdin's projections in the DFT code, Au1's d orbitals hold 9.76 electrons, and dxy + dx²−y² − (dxz + dyz)/2 − dz² is +0.01, with z along the axis of Vzz; Au2's d orbitals hold 9.76 electrons, and dxy + dx²−y² − (dxz + dyz)/2 − dz² is +0.02, with z along the axis of Vzz; Au3's d orbitals hold 9.76 electrons, and dxy + dx²−y² − (dxz + dyz)/2 − dz² is +0.01, with z along the axis of Vzz. These counts move charge from anions to cations, so they compare only between sites with like neighbours, and to about 0.03 electron. A positive imbalance makes Vzz more positive, but uneven p orbitals, which aren't counted, often outweigh it.", "The isomer shift is against a source in Pt, from the density at the nucleus by a straight line that is fitted to the measured shifts of 12 sites. It misses those by nearly a fifth of their range, so the shift isn't given as a value."]}, "run_times": {"this_property": ["r²SCAN single point with electric field gradients (12 atoms, 968 k-points): 79 s on 4 vCPUs (Intel Xeon).", "r²SCAN single point with electric field gradients on a coarser k-mesh as a check (12 atoms, 432 k-points): 30 s on 4 vCPUs (Intel Xeon).", "r²SCAN single point (12 atoms, 432 k-points): 28 s on 4 vCPUs (AMD EPYC).", "Together these used 9.1 vCPU-minutes."]}}